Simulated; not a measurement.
{"formula": "ScMg2Rh3", "space_group": "P-3m1", "property": "phonon-limited electrical resistivity", "method": {"name": "Harmonic phonons and their coupling to the electrons by linear response in r²SCAN, without spin–orbit coupling, and then the Boltzmann equation, whose result our own script scales to the converged plasma energy", "program": "dft", "known_error": "In our tests it gave 0.35 to 1.6 times the measured resistivities of 37 compounds, and typically 0.85 times."}, "notes": ["The mesh of phonons stands for a supercell 13 Å wide. The electrons' smearing of 0.4 eV, with which the phonons were calculated, can hide a weak charge-density wave. For the sums over the Fermi surface, the phonons and their coupling were interpolated onto a much denser mesh.", "The resistivity that is given without an axis is the inverse of the conductivity's mean over directions, the mean free path is a mean too, and the plasma energy a root mean square.", "The wire is a square one along the best of three directions at right angles, whose walls scatter every electron diffusely. Wires in other directions may differ: in our two tests on cubic metals, they gave up to 7% more in NiAl, and about twice as much in ReO₃.", "In our tests on 20 superconductors, λ in r²SCAN was typically 1.5 times the value inferred from experiment."], "values": {"resistivity_300K_microohm_cm": 4.3, "resistivity_by_axis_300K_microohm_cm": {"a": 4.2, "c": 4.4}, "resistivity_rise_300K_percent_per_K": 0.36, "resistivity_77K_microohm_cm": 0.67, "resistivity_of_8nm_wire_along_best_of_three_axes_300K_microohm_cm": 18, "current_weighted_mean_free_path_300K_nm": 24, "drude_lifetime_300K_fs": 31, "electronic_thermal_conductivity_by_wiedemann_franz_300K_W_per_m_K": 170, "plasma_energy_eV": 6.0, "plasma_energy_by_axis_eV": {"a": 6.1, "c": 5.9}, "root_mean_square_fermi_speed_1e6_m_per_s": 0.73, "states_of_both_spins_at_fermi_level_per_eV_per_atom": 0.4, "electron_phonon_coupling_lambda": 0.13, "transport_electron_phonon_coupling": 0.14, "phonon_energy_below_which_half_of_the_transport_coupling_lies_meV": 16, "phonon_energy_below_which_half_of_the_resistivity_at_77K_lies_meV": 15}, "structure": {"cell": {"a": 4.43, "c": 5.396}, "sites": [["Sc", "1a", 0, 0, 0], ["Mg", "2d", "1/3", "2/3", 0.3386], ["Rh", "1b", 0, 0, 0.5], ["Rh", "2d", "1/3", "2/3", 0.8324]], "relaxed_in": "r²SCAN", "starting_structure": "a calculated one from the Alexandria database"}, "ground_state": {"method": "r²SCAN", "program": "dft", "energy_above_hull_meV_per_atom": 0, "magnetic_order": "none"}, "notes_on_the_results": {"notes": ["In μΩ cm, the resistivity is 1207 times the transport coupling, λ_tr, over the square of the plasma energy in eV, times 0.95 for how fully 300 K excites the phonons, and times 0.97 for the rest: the current favours the states that scatter least, and the bands change within kT of the Fermi level. The rise with temperature and the value at 77 K are by Ziman's formula, which at 77 K lay 10 to 80% above the full Boltzmann equation in our tests.", "The mean free path isn't scaled to the converged plasma energy, and its convergence with the mesh for the Fermi surface wasn't checked. With an eighth of the points on the mesh for the Fermi surface, the resistivity comes out 2% higher, and changes by up to 3% along single directions, and the wire's differs by under 1%. The full mesh's density of states is within 3% of the converged one. The phonons' own mesh wasn't refined. At q = (0.5, 0, 0) and q = (0.5, 0, 0.5) in the reciprocal axes of the cell that is given, where a distortion would double the primitive cell, the phonons are merely interpolated, so an instability there could be missed."]}, "run_times": {"this_property": ["r²SCAN single point, 2 runs (6 atoms): 5 s (5×5×5 k-mesh) and 11 s (972 k-points) on 4 vCPUs (Intel Xeon).", "r²SCAN relaxation (6 atoms, 525 k-points, 2 steps): 7 s on 4 vCPUs (Intel Xeon).", "r²SCAN DFPT electron–phonon coupling with its ground state, Boltzmann resistivity and Eliashberg equations (6 atoms, 486 k-points, 18-point q-mesh, 3,888-point fine k- and q-mesh): 15 min on 60 vCPUs (Intel Xeon).", "Together these used 15 vCPU-hours."]}}